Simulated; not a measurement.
{"formula": "Pd6CuZn", "space_group": "P4/mmm", "property": "relaxed structure and formation energy", "method": {"name": "r²SCAN", "program": "dft", "known_error": "On alloys and other crystals with few anions or none in our tests, it missed measured formation enthalpies by 0.05 eV per atom and volumes by 1.5% on average. Its competing phases and elements may have used any of our builds. Put on one zero, their energies agreed within 0.13 meV per atom in nine of ten, but about one magnetic run in fifty ended in another state."}, "notes": ["A learned potential took the relaxation's first steps, and DFT finished it. No distortion of lower symmetry was looked for, except any that an order of spins or orbitals brings, so the crystal may be unstable against one.", "The hull is built from a list of measured and predicted phases of these elements, in the same method. Most of those were relaxed by a learned potential and then loosely by DFT, which in a few left the potential's cell as it was.", "In our tests the cohesive energies of 22 transition metals missed by 0.4 eV per atom on average, and a compound carries its elements' errors in proportion.", "The states at the Fermi level are averaged over about 0.1 eV.", "A label such as Pd1 counts that element's sites, in the structure's order.", "The formation energy is relative to fcc Pd (ferromagnetic in r²SCAN, unlike the real metal; the moments lower that metal by about 10 meV per Pd atom), fcc Cu and hcp Zn.", "Our list of phases has no other structure of this formula, so none was compared."], "structure": {"cell": {"a": 3.873, "c": 7.639}, "sites": [["Pd", "1a", 0, 0, 0], ["Pd", "1b", 0, 0, 0.5], ["Pd", "4i", 0, 0.5, 0.2487], ["Cu", "1c", 0.5, 0.5, 0], ["Zn", "1d", 0.5, 0.5, 0.5]], "relaxed_in": "r²SCAN", "before_relaxation": {"source": "a calculated one from the Alexandria database", "space_group": "P4/mmm", "cell": {"a": 3.905, "c": 7.817}, "sites": [["Pd", "1a", 0, 0, 0], ["Pd", "1b", 0, 0, 0.5], ["Pd", "4i", 0, 0.5, 0.2484], ["Cu", "1c", 0.5, 0.5, 0], ["Zn", "1d", 0.5, 0.5, 0.5]]}}, "values": {"formation_energy_eV_per_atom": -0.194, "energy_above_hull_meV_per_atom": 25, "cohesive_energy_eV_per_atom": 3.94, "band_gap_eV": 0.0, "states_at_fermi_level_per_eV_per_atom": 1.07, "unenhanced_sommerfeld_coefficient_mJ_per_K2_per_mol_of_atoms": 2.51, "density_g_per_cm3": 11.12, "volume_Å3_per_atom": 14.32, "magnetic_order": "none", "dimensions_of_bonding": 3, "is_polar": false, "nearest_neighbours_Å": {"Pd–Cu": 2.71, "Pd–Pd": 2.71, "Pd–Zn": 2.73}, "neighbours": {"Pd1": "8 Pd at 2.71 Å and 4 Cu at 2.74 Å [cuboctahedron]", "Pd2": "8 Pd at 2.73 Å and 4 Zn at 2.74 Å [cuboctahedron]", "Pd3": "8 Pd (2 at 2.71, 2 at 2.73 and 4 at 2.74 Å), 2 Cu at 2.71 Å and 2 Zn at 2.73 Å [cuboctahedron]", "Cu": "12 Pd (8 at 2.71 and 4 at 2.74 Å) [cuboctahedron]", "Zn": "12 Pd (8 at 2.73 and 4 at 2.74 Å) [cuboctahedron]"}, "shortest_distances_of_other_pairs_Å": {"Cu–Zn": 3.82, "Cu–Cu": 3.87, "Zn–Zn": 3.87}, "lowest_mixture_of_other_formulas": [{"formula": "Pd8Zn", "space_group": "I4/mmm", "share_of_atoms": 0.643, "formation_energy_eV_per_atom": -0.166, "structure_is_from": "OQMD"}, {"formula": "Pd3Cu2Zn", "space_group": "P-3m1", "share_of_atoms": 0.214, "formation_energy_eV_per_atom": -0.336, "structure_is_by_analogy": true}, {"formula": "Pd4Cu3Zn", "space_group": "I4/mmm", "share_of_atoms": 0.143, "formation_energy_eV_per_atom": -0.286, "structure_is_from": "Alexandria"}], "energy_above_that_mixture_meV_per_atom": 25}, "notes_on_the_results": {"notes": ["No lower state came from starting with parallel or opposed spins. The first, coarse run had moments, which died in the relaxation."]}, "run_times": {"relaxation_and_ground_state": ["The learned potential PET-MAD, first guess at the structure, which DFT may not use (8 atoms): 10 s on 4 vCPUs (Intel Xeon).", "r²SCAN single point, 11 runs (8 atoms): from 8 s (294 k-points, light settings) to 20 s (294 k-points, spin-polarised, light settings) on 4 vCPUs (AMD EPYC), summing to 2.4 min.", "r²SCAN relaxation, 3 runs (8 atoms): from 12 s (810 k-points, 6 steps) to 13 s (384 k-points, spin-polarised, 5 steps) on 16 vCPUs (AMD EPYC), summing to 38 s.", "r²SCAN single point with band energies (8 atoms, 384 k-points, bands at 175 k-points): 18 s on 4 vCPUs (AMD EPYC).", "Together these used 22 vCPU-minutes."]}}